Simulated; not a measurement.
{"step": "Al(C2H5)Cl2* → AlCl2* + C2H5*", "face": "CoAl(110)", "about": "Part of a network of reactions for the thermal atomic layer deposition of CoAl on itself. The slab was cut from the crystal at rev-vdW-DF2's lattice (a = 2.839 Å), and is 6.2 Å thick, with its lowest 50% of atoms held and Al and Co outermost. It's the face that NiAl and RhAl have lowest in rev-vdW-DF2, and its surface energy is 5% above that of CoAl's own lowest, (210), at the middle of the film's range of chemical potentials. In rev-vdW-DF2's tests of this slab with Cl, CO and an adatom, a finer k-mesh than the energies' moved an energy of adsorption by up to 0.02 eV (0.8%), a wider cell (where the site was the same) by 0.006 eV (0.3%), and more held layers by 0.04 eV (1.9%), where the percentages are of those energies' mean size. The clean slab has no moment in rev-vdW-DF2, but r²SCAN+rVV10 has a magnetic state that is 41 meV an atom lower, which isn't used.", "method": "Plane-wave PAW DFT in our DFT code. rev-vdW-DF2 made the structures and vibrations, from starts that learned potentials proposed, and r²SCAN+rVV10, optB88-vdW and RPBE are single points on those structures. optB88-vdW is close kin to rev-vdW-DF2, so their agreement shows little, and RPBE has no dispersion, so it binds large fragments too weakly. A star marks what is adsorbed. Each fragment is alone in its cell on a clean face, where a film that grows is crowded and rough. Energies are electronic, with no zero-point energy unless they say so. The slab is Al32Co32, with its lowest 32 atoms held, in a cell of 0.91 nm² by 22.5 Å, with a dipole correction. Its k-mesh is 2×2 shifted for structures and 3×3 shifted for energies, which are extrapolated from a Gaussian smearing of 0.2 eV. Each energy had a search for lower electronic states. rev-vdW-DF2's also tested for a magnet, and the other methods have spin only where it found one. Wavenumbers are with the slab held still, so by the reduced mass the stretch of a bond to one of its atoms is too low, by up to about half where that atom is much the lighter. Reactants and products are each at their lowest found, and apart, from runs that aren't among those timed here. Free molecules and solids were relaxed in rev-vdW-DF2 too, in cells and meshes of their own, and each method has one cutoff for them and the slab. Atoms count as bonded within 1.22 times the sum of their covalent radii plus 0.1 Å, and hollows of different stacking aren't told apart.", "search": "The learned potential PET-MAD began 18 scans and 40 guesses with the bonds half made, and refined the lowest, which it also tried at 24 other places. Another learned potential climbed from 32 copies of the lowest tops. DFT tried 2 of the lowest paths, and a lower one may exist. Moves between sites and conformers are taken to be faster than the step. One calculator jumped between all these structures, which is the likely cause of any warning on its trajectory's energy.", "known_errors": ["Against 15 barriers of small molecules on Ru, Rh, Ir and NiAl, derived from measurements (three are those of functionals that match molecular beams, one of them RPBE), the mean absolute error was 0.41 eV (46% of the mean size) in rev-vdW-DF2, 0.50 (55%) in r²SCAN+rVV10, 0.35 (39%) in optB88-vdW and 0.16 (18%) in RPBE. On average rev-vdW-DF2 put the 7 from the gas 0.56 eV (77%) too low, the 5 splittings on the surface 0.29 eV (31%) too low and the 3 recombinations 0.28 eV (22%) too high. In rev-vdW-DF2, 29 differences between them of over 0.2 eV (0.87 on average) were 58% off, and 86% had the right sign. So rev-vdW-DF2 missed our pass mark (0.2 eV and 25%, with differences under 50% off and 85% right in sign). RPBE met it. Trends between faces are barely tested. No measured case had a halogen, a precursor or a large ligand, or was on Mo or a silicide.", "In all 26 whole reactions that were checked against tabulated enthalpies (of metal halides, carbonyls and RuO₄), all four methods put the way from the gaseous precursor to the film too far uphill, by a mean 1.6 to 1.9 eV a molecule (47% to 57% of the mean size). Their spread doesn't show this error, and how it's shared among the steps is unknown.", "A random 162 steps were searched again on PET-MAD alone, about three times as hard and from another seed. In rev-vdW-DF2 its top was over 0.1 eV lower (about 14% of a typical barrier) in 24, and that much higher in 11. Only 10 of the lower ones were converged saddles that lead to the products, and those were at most 0.5 eV lower.", "As a test of the program alone, VASP made r²SCAN+rVV10 single points on the same structures for 1099 steps of smaller fragments without spin. Its barriers differed from our DFT code's by a mean 0.004 eV (0.6% of their mean size), and by at most 0.03."], "outcome": "The top is a saddle that was converged on DFT's forces, with a negative curvature along its mode. DFT relaxations from its two sides gave the structures before and after it. Those could stop at 0.05 eV/Å, so either may be a shelf and no true minimum.", "top_above_the_reactants_eV": {"r²SCAN+rVV10": 0.38, "optB88-vdW": 0.62, "RPBE": 0.81}, "top_above_the_free_molecule_eV": {"r²SCAN+rVV10": -1.78, "optB88-vdW": -1.32, "RPBE": 0.02, "signs": "too near zero to tell"}, "reaction_energy_eV": {"rev-vdW-DF2": -0.17, "r²SCAN+rVV10": -0.39, "optB88-vdW": -0.04, "RPBE": -0.08, "range": "0.35 eV, 206% of their mean size (0.35 eV without RPBE)", "signs": "agree"}, "rates": {"about": "By transition-state theory, at kT/h over the highest in free energy of the top and the two sides, with no tunnelling, diffusion or count of equivalent paths. Where two fragments meet, a constant is per site, and is to be multiplied by both coverages. The adsorbate's atoms vibrate harmonically on a rigid slab, with imaginary modes and those under 50 cm⁻¹ raised to that, which understates the entropy of what is loosely bound.", "°C": [200, 300, 400], "forward": {"rev-vdW-DF2_zero_point_change_to_the_top_eV": -0.07, "rev-vdW-DF2_prefactor_over_the_top_at_300_°C_per_s": "6.3e+11", "log10_rate_constant_per_s": {"rev-vdW-DF2": [6.8, 7.7, 8.3], "r²SCAN+rVV10": [8.6, 9.2, 9.6], "optB88-vdW": [6.0, 7.0, 7.7], "RPBE": [4.0, 5.4, 6.3], "range": [4.6, 3.8, 3.3], "range_without_RPBE": [2.6, 2.2, 1.9]}}, "backward": {"rev-vdW-DF2_zero_point_change_to_the_top_eV": -0.02, "rev-vdW-DF2_prefactor_over_the_top_at_300_°C_per_s": "1.7e+12", "log10_rate_constant_per_s": {"rev-vdW-DF2": [4.8, 6.1, 7.0], "r²SCAN+rVV10": [4.3, 5.7, 6.7], "optB88-vdW": [5.4, 6.6, 7.5], "RPBE": [3.0, 4.6, 5.8], "range": [2.4, 2.0, 1.7], "range_without_RPBE": [1.1, 0.9, 0.8]}}, "from_the_gas": {"about": "Of an ideal gas that is trapped at every collision, and then either leaves or takes this step, on 15 sites a nm².", "collisions_per_site_and_s_at_10_Pa": [7200.0, 6500.0, 6000.0], "log10_chance_per_collision": {"rev-vdW-DF2": [0.0, 0.0, 0.0], "r²SCAN+rVV10": [0.0, 0.0, 0.0], "optB88-vdW": [0.0, 0.0, 0.0], "RPBE": [-5.7, -5.6, -5.5], "range": [5.7, 5.6, 5.5], "range_without_RPBE": [0.0, 0.0, 0.0]}}}, "in_rev-vdW-DF2": {"apart": {"Al(C2H5)Cl2*": "Al to 2 Al and 1 Co; Cl to 1 Al; Cl to 1 Co", "AlCl2*": "Al to 2 Al and 1 Co; Cl to 1 Co", "C2H5*": "C to 1 Al and 2 Co"}, "along_the_path": {"before": {"eV_against_the_top_on_the_structures_mesh": -0.48, "parting_Al1–C2_Å": 1.98, "bonded": "Al to 2 Al and 1 Co; Cl to 1 Al; Cl to 1 Co"}, "top": {"eV_against_the_top_on_the_structures_mesh": 0.0, "parting_Al1–C2_Å": 2.43, "bonded": "Al to 2 Al and 2 Co; C to 1 Al; Cl to 1 Co"}, "after": {"eV_against_the_top_on_the_structures_mesh": -0.57, "parting_Al1–C2_Å": 3.64, "bonded": "Al to 2 Al and 1 Co; C to 1 Al and 2 Co; H to 1 Co (×2); C to 1 Co; Cl to 1 Co"}}, "at_the_top": {"bonds_to_the_slab_Å": {"Al1–Co(s)": [2.33, 2.85], "Al1–Al(s)": [2.59, 3.17], "C2–Al(s)": [2.18], "Cl10–Co(s)": [2.38]}, "own_bonds_Å": {"Al1–C2": 2.43, "C2–H3": 1.14, "C2–C5": 1.53, "Al1–Cl9": 2.13, "Al1–Cl10": 2.28}, "bader_charge_e": -0.22, "bader_charges_e": {"Al1": 2.04, "C2": -0.72, "C5": 0.01, "Cl9": -0.81, "Cl10": -0.73}, "work_function_eV": {"clean": 5.0, "with_it": 5.16}, "d_band_centre_of_the_bonded_atoms_when_clean_eV": -0.72, "largest_move_of_a_slab_atom_Å": 0.12, "wavenumbers_cm-1": "175i 46 66 80 90 109 158 178 185 208 222 248 330 367 500 516 833 927 987 1114 1152 1302 1340 1382 1432 2474 2561 2895 2936 3003", "structure_Å": "Al1 0.00 0.00 1.93; C2 1.52 -1.89 2.03; H3 1.59 -2.99 1.73; H4 0.84 -2.01 2.90; C5 2.89 -1.43 2.49; H6 2.85 -0.44 2.97; H7 3.37 -2.13 3.19; H8 3.66 -1.31 1.67; Cl9 0.44 0.84 3.84; Cl10 -1.77 -1.41 2.26; Al(s) -2.26 1.02 -0.04; Al(s) 1.05 -1.33 -0.02; Co(s) -1.47 -1.36 -0.09; Co(s) 0.19 0.98 -0.17"}}, "notes": ["No barrier was sought between the gas and its adsorbed state."], "run_times": ["a search for a fragment's poses with the learned potential PET-MAD (74 atoms): 549 s on 16 vCPUs (AMD EPYC).", "a search for a step's saddles with the learned potential PET-MAD (74 atoms): 1,429 s on 16 vCPUs (Intel Xeon).", "rev-vdW-DF2 search for a saddle and its ends in our DFT code, with the learned potential PET-MAD choosing the steps, 2 runs (74 atoms): 195 to 392 s each on 16 vCPUs (AMD EPYC, Intel Xeon).", "rev-vdW-DF2 relaxation of a slab in our DFT code (64 atoms): 17 s on 16 vCPUs (AMD EPYC).", "rev-vdW-DF2 single point on a slab in our DFT code, with a search for lower electronic states, 3 runs (64 to 74 atoms): 11 to 366 s each on 16 vCPUs (AMD EPYC).", "r²SCAN+rVV10 single point on a slab in our DFT code, with a search for lower electronic states, 2 runs (64 to 74 atoms): 62 to 129 s each on 16 vCPUs (AMD EPYC).", "optB88-vdW single point on a slab in our DFT code, with a search for lower electronic states, 2 runs (64 to 74 atoms): 23 to 42 s each on 16 vCPUs (AMD EPYC).", "RPBE single point on a slab in our DFT code, with a search for lower electronic states, 2 runs (64 to 74 atoms): 15 to 46 s each on 16 vCPUs (AMD EPYC, Intel Xeon).", "searches for saddles and their ends with a learned potential, and not DFT (74 atoms): 52 s on one shared H100.", "rev-vdW-DF2 force constants of an adsorbate by finite differences in our DFT code, 2 runs (74 atoms): 324 to 705 s each on 16 vCPUs (AMD EPYC)."]}